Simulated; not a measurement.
{"material": "amorphous Mg₂Nd₂O₅ on GaAs", "family": "amorphous insulators on silicon, germanium and other cubic channels", "design": {"channel": "GaAs", "host": "Mg", "guest": "Nd", "share": 0.5, "nitrogen": 0}, "what": "band alignment of amorphous Mg₂Nd₂O₅ and GaAs(001), as the mean of 10 stacks", "method": "A stack is periodic, with two abrupt interfaces on GaAs(001), and has no native oxide, interlayer, hydrogen or fixed charge. Both of the channel's faces end in Ga. The insulator has just enough extra anions to take the electrons of the faces' cut bonds. The insulator was melted and quenched between the faces by the learned potential PET-MAD, with every mass set to 25 u, under restraints that keep the channel whole, its back bonds free of anions, the anions apart and the film unpolarised. Then r²SCAN relaxed it for up to about eight steps at one k-point, with the channel's inner planes held, and lined up the two sides by the potentials at their atoms. The insulator's edges are medians over 6 cells of the glass alone, which PET-MAD quenched and r²SCAN relaxed. They are from PBE0 with 1/ε∞ of exact exchange, in one snapshot of PET-MAD's zero-point and 300 K vibrations. The channel's edges are HSE06's at r²SCAN's lattice, with the valence edge raised as spin–orbit coupling raises r²SCAN's. The code is our DFT code, but for the channel's lattice and spin–orbit shift and the glass's ε∞, which are VASP's. The optical permittivity is from r²SCAN in VASP.", "check_against_measurements": {"summary": "This method failed its check, against internal photoemission from one group on 12 channels and photoemission from seven groups on silicon. Between channels, a change in the insulator's conduction edge over the channel's valence edge was 0.68 eV off (root mean square), where 0.5 was allowed and predicting no change gives 0.70. A change of insulator was 0.69 eV off for electrons, against 0.64, and 0.87 for holes, against 0.92. Without silica, both were about twice as far off as predicting no change. Against internal photoemission, the conduction edges of insulators other than silica lay 0.5 eV too low on silicon, on average, and 0.5 eV too high on germanium. Barriers for holes were 0.7 eV too high on average, and Al₂O₃'s and HfO₂'s on silicon 0.9 to 2.3 eV too high. Nine of the alloy channels weren't compared, SiGe among them. The channel's gap, which the barrier for electrons subtracts, is unchecked, as are the density, the permittivity and the bonds.", "properties": {}}, "known_limit": "Where our DFT code holds a lanthanide's 4f shell in the core, it uses pslibrary's PAW files with an added f projector. That projector was set by agreement with VASP, so a repeat in VASP isn't wholly independent.", "caveats": ["The potential feels no long-range field, and it sets where the ions near the interface end up, and so the interface's dipole. Melting eight pairs again in r²SCAN moved their mean barriers by up to 0.7 eV, and the standard errors leave that out.", "A stack has a gap if r²SCAN gives it over 0.3 eV at its one k-point. The others are averaged in, and the mean is unsound if they are the majority.", "The learned potential treated Nd as La. DFT has Nd with its 4f shell in the core, so the edges leave out any 4f levels.", "By our own rule, a cell is partly crystallised if its cations' strongest Bragg peak is over half a perfect crystal's. Glassy ones have 0.15 to 0.4 of it, and some lie between.", "The hybrid's gaps of these glasses can miss those of real films by about 2 eV either way. Silica's is 9.9 eV against a measured 8.9 (Afanas'ev and Stesmans, 2000)."], "percent_of_stacks_with_a_gap": 90.0, "channel_gap_ev": 1.231, "values": {"electron_barrier_ev": 1.772, "hole_barrier_ev": 2.231, "insulator_gap_ev": 5.235, "density_g_cm3": 5.4, "optical_permittivity": 3.718}, "standard_errors_of_sampling": {"electron_barrier_ev": 0.187, "hole_barrier_ev": 0.151, "insulator_gap_ev": 0.132, "density_g_cm3": 0.015, "optical_permittivity": 0.01}, "standard_deviation_between_stacks_ev": 0.469, "with_the_glass_edges_from": {"r2scan": {"electron_barrier_ev": 1.363, "hole_barrier_ev": 1.133}, "hse06": {"electron_barrier_ev": 1.565, "hole_barrier_ev": 1.84}, "dielectric_dependent_pbe0_at_rest": {"electron_barrier_ev": 1.95, "hole_barrier_ev": 2.357}}, "partly_crystallised_but_counted_with_the_rest": {"stacks": "0 of 10", "cells_of_the_glass": "0 of 6"}, "definitions": "The barrier for holes is the channel's valence edge less the insulator's, and that for electrons is the insulator's conduction edge less the channel's. By our own rule, the glass's valence edge passes over one filled level for every 20 anions, which in oxides usually puts it 0.2 to 0.7 eV under the highest, and with nitrogen can put it further. Its conduction edge passes over up to as many empty levels that are spread over fewer than ten atoms.", "run_times": ["r²SCAN and HSE06 on the channel's crystal in our DFT code (8 atoms): 46 s on 16 vCPUs (Intel Xeon).", "melt, quench and vibrations of the glass with PET-MAD, 6 runs (108 atoms): 1,228 to 2,062 s each on 4 vCPUs (AMD EPYC, Intel Xeon).", "r²SCAN relaxation of the glass in our DFT code, 6 runs (108 atoms): 171 to 742 s each on 16 vCPUs (AMD EPYC, Intel Xeon).", "levels of the glass in our DFT code, once with HSE06 and twice with dielectric-dependent PBE0, 6 runs (108 atoms): 230 to 869 s each on 16 vCPUs (AMD EPYC, Intel Xeon).", "melt and quench of the insulator on the channel with PET-MAD, 10 runs (235 atoms): 1,196 to 2,361 s each on 16 vCPUs (AMD EPYC).", "r²SCAN relaxation of the stack in our DFT code, 10 runs (235 atoms): 392 to 679 s each on 16 vCPUs (AMD EPYC, Intel Xeon)."]}